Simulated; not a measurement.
{"formula": "Cs2HgPdF6", "space_group": "I4/mmm", "property": "refractive index and optical absorption", "method": {"name": "r²SCAN by independent particles, moved to HSE06's gap, without excitons, local fields, phonons or spin–orbit coupling", "program": "dft", "known_error": "In our tests on 54 crystals with direct gaps over 1.2 eV, it missed the refractive index measured below the gap by 3% on average, while Abbe numbers were about a quarter too high, and absorption near the edge was often only half the measured."}, "notes": ["If this gap lies between the filled and the empty d levels of Pd, excitations within that shell can absorb light far below it.", "The onsets share the error of HSE06's gap. We have no test on such crystals, and in our tests on nine compounds of Pd, Pt or Ir without moments, none an oxide, fluoride or chloride, HSE06 missed the measured gap by 0.3 eV on average, either way.", "Coordinates of k are in the reciprocal axes of the conventional cell.", "The remaining notes are on the crystal's structure and ground state.", "In our tests on compounds of Rh, Ir, Pd, Pt or Au with oxygen or a halogen, the gap in r²SCAN was typically 30 to 50% narrower than HSE06's, which may itself be too wide."], "caution": "Some of these results are doubtful; see the notes after them.", "values": {"refractive_index_at_long_wavelengths": 1.71, "electronic_permittivity": 2.92, "refractive_index_at_589_nm": 1.76, "refractive_index_at_589_nm_by_polarisation": {"across c": 1.72, "along c": 1.84}, "birefringence_at_long_wavelengths": 0.073, "birefringence_at_589_nm": 0.124, "abbe_number": 13, "onset_of_direct_absorption_at_1_per_μm_eV": 3.16, "onset_above_band_gap_eV": 0.21, "onset_of_direct_absorption_at_10_per_μm_eV": 3.25, "direct_absorption_at_589_nm_per_μm": 0, "efficiency_of_an_ideal_solar_cell_0.5_μm_thick_by_direct_absorption_percent": 2.8}, "structure": {"cell": {"a": 6.319, "c": 9.69}, "sites": [["Cs", "4d", 0, 0.5, 0.25], ["Hg", "2a", 0, 0, 0], ["Pd", "2b", 0, 0, 0.5], ["F", "4e", 0, 0, 0.2108], ["F", "8h", 0.2778, 0.2778, 0]], "relaxed_in": "r²SCAN", "starting_structure": "a calculated one from the Open Quantum Materials Database"}, "ground_state": {"method": "r²SCAN", "program": "dft", "energy_above_hull_meV_per_atom": 12, "magnetic_order": "none"}, "notes_on_the_results": {"notes": ["Every transition is moved up by 1.65 eV, which makes the least direct gap 3.16 eV, as in HSE06. The band gap in HSE06 is 2.94 eV, and without phonons nothing is absorbed between the two.", "The transition across r²SCAN's least direct gap, at the zone-boundary point k = (0.5, 0.5, 0.5), is weak: its Kane energy 2|p|²/m is 0.42 eV, as a mean over polarisations (0.00 across c and 1.3 along c). No transition at that point up to 3.0 eV higher has a mean Kane energy of 1 eV. But absorption is strong just above that gap, so the transition across the least direct gap doesn't describe the edge.", "Some polarisation reaches 1 per μm at 3.16 eV, and at 3.35 eV all of them do, a spread of 0.19 eV. By axis, it is first reached at 3.35 eV across c and 3.16 eV along c.", "Up to 10 eV, the mean ε₂, smoothed by 0.1 eV, has 7 peaks, of which the lowest in energy and the most prominent are 1.5 at 3.5 eV, 3.2 at 5.7 eV, 1.8 at 6.7 eV and 1.7 at 8.1 eV.", "Sunlight (AM1.5G) offers 2.2 mA/cm² above the band gap of 2.94 eV, of which a film 500 nm thick on a mirror, with no reflection at its front, absorbs 1.2 by direct transitions. With only the radiative loss of a perfect absorber with that gap, a film's efficiency would be 2.8%. That is as uncertain as the absorption near the edge.", "The shift exceeds the gap that it corrects, so the strength of the absorption near the edge is uncertain. If p, d or f levels of Hg form a band edge, spin–orbit coupling mixes them, which can brighten a weak or forbidden transition, though not one that parity forbids, and can shrink the spread between polarisations."]}, "run_times": {"this_property": ["HSE06 single point with band energies (10 atoms, 75 k-points, bands at 4 k-points): 46 s on 16 vCPUs (Intel Xeon).", "r²SCAN single point with independent-particle optics (10 atoms, 5×5×5 k-mesh, 93 bands, k·p interpolation between the k-points): 53 s on 4 vCPUs (Intel Xeon).", "r²SCAN single point with independent-particle optics (10 atoms, 5×5×5 k-mesh, 1 k-point for the optics, 22 empty bands): 19 s on 4 vCPUs (Intel Xeon).", "Together these used 17 vCPU-minutes."]}}